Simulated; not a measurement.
{"formula": "Li3ScF6", "space_group": "P-3c1", "property": "refractive index and optical absorption", "method": {"name": "r²SCAN by independent particles, moved to HSE06's gap, without excitons, local fields, phonons or spin–orbit coupling", "program": "dft", "known_error": "In our tests on 54 crystals with direct gaps over 1.2 eV, it missed the refractive index measured below the gap by 3% on average, while Abbe numbers were about a quarter too high, and absorption near the edge was often only half the measured."}, "notes": ["The onsets rest on HSE06's gap, which is too narrow in such halides, and leave out excitons, which lower a real edge and so take back part of that error. In our tests on five, that gap lay from 1.5 eV under the measured edge of absorption to 0.3 above it.", "The remaining notes are on the crystal's structure and ground state.", "The gap of a halide in r²SCAN is typically 25 to 35% too narrow, by our tests."], "caution": "The crystal's structure or ground state is in some doubt; see the notes after the results.", "values": {"refractive_index_at_long_wavelengths": 1.44, "electronic_permittivity": 2.07, "refractive_index_at_589_nm": 1.45, "refractive_index_at_589_nm_by_polarisation": {"across c": 1.45, "along c": 1.43}, "birefringence_at_long_wavelengths": 0.018, "birefringence_at_589_nm": 0.018, "abbe_number": 94, "onset_of_direct_absorption_at_1_per_μm_eV": 9.5, "onset_above_band_gap_eV": 0.15, "onset_of_direct_absorption_at_10_per_μm_eV": 9.61, "direct_absorption_at_589_nm_per_μm": 0, "efficiency_of_an_ideal_solar_cell_0.5_μm_thick_by_direct_absorption_percent": 0.0}, "structure": {"cell": {"a": 8.728, "c": 9.386}, "sites": [["Li", "6f", 0.3037, 0, 0.25], ["Li", "12g", 0.0152, 0.3572, 0.5345], ["Sc", "2b", 0, 0, 0], ["Sc", "4d", "1/3", "2/3", 0.2599], ["F", "12g", 0.1099, 0.5395, 0.3794], ["F", "12g", 0.1092, 0.2286, 0.3907], ["F", "12g", 0.2145, 0.445, 0.1391]], "relaxed_in": "r²SCAN", "starting_structure": "a calculated one from the Materials Project"}, "ground_state": {"method": "r²SCAN", "program": "dft", "energy_above_hull_meV_per_atom": 9, "magnetic_order": "none"}, "notes_on_the_results": {"notes": ["Every transition is moved up by 1.80 eV, which makes the least direct gap 9.35 eV, as in HSE06. That is also its band gap.", "The transition across r²SCAN's least direct gap, at Γ, is forbidden or nearly so: its Kane energy 2|p|²/m is under 0.01 eV. The first transition at that point whose mean Kane energy is 1 eV or more lies 0.51 eV higher.", "Some polarisation reaches 1 per μm at 9.42 eV, and at 9.51 eV all of them do, a spread of 0.09 eV. By axis, it is first reached at 9.42 eV across c and 9.51 eV along c.", "Up to 16 eV, the mean ε₂, smoothed by 0.1 eV, has peaks of 2.2 at 10.0 eV and 3.9 at 12.2 eV.", "The remaining notes are on the crystal's structure and ground state.", "Learned potentials relaxed some other structures of this formula and put them higher, and DFT didn't calculate them, so one may still be lower."]}, "run_times": {"this_property": ["HSE06 single point with band energies (60 atoms, 18 k-points, bands at 2 k-points): 44 s on 32 vCPUs (AMD EPYC).", "r²SCAN single point with independent-particle optics (60 atoms, 36 k-points, 392 bands, k·p interpolation between the k-points): 74 s on 16 vCPUs (AMD EPYC).", "r²SCAN single point with independent-particle optics (60 atoms, 36 k-points, 1 k-point for the optics, 152 empty bands): 29 s on 16 vCPUs (AMD EPYC).", "Together these used 51 vCPU-minutes."]}}